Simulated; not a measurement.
{"formula": "La3As2O7Br", "space_group": "P4_2/mnm", "property": "effective masses", "method": {"name": "r²SCAN without spin–orbit coupling or phonons, as the bare bands' conductivity masses, averaged over each edge's carriers at 300 K", "program": "The DFT code and BoltzTraP2 26.3.1", "known_error": "In our tests against HSE06 with spin–orbit coupling, r²SCAN's mean masses were 8% off for the electrons of 12 semiconductors and 13% off for the holes of nine, which were mostly too light."}, "notes": ["A carrier's mass is the harmonic mean over directions.", "The distance to the next band is the least at one k-point, among the states within 0.1 eV of the edge.", "The remaining notes are on the crystal's structure and ground state.", "The gap in r²SCAN is typically 20 to 30% too narrow, by our tests."], "structure": {"cell": {"a": 13.087, "c": 5.601}, "sites": [["La", "4f", 0.239, 0.239, 0], ["La", "8i", 0.0459, 0.6375, 0], ["As", "8i", 0.2867, 0.5288, 0], ["O", "4d", 0, 0.5, 0.25], ["O", "8i", 0.207, 0.4205, 0], ["O", "16k", 0.0931, 0.2806, 0.2645], ["Br", "4g", 0.1467, 0.8533, 0]], "relaxed_in": "r²SCAN", "starting_structure": "a calculated one from the Materials Project"}, "values": {"electron_mass_mₑ": 1.1, "electron_masses_by_direction_mₑ": {"in the ab plane": 1.0, "along c": 1.2}, "electron_density_of_states_mass_mₑ": 1.0, "effective_density_of_conduction_states_at_300_K_per_cm3": 2.5e+19, "conduction_bottom_at": "Γ", "distance_to_the_next_conduction_band_eV": 0.23, "hole_mass_mₑ": 1.3, "hole_masses_by_direction_mₑ": {"in the ab plane": 1.0, "along c": 3.8}, "hole_density_of_states_mass_mₑ": 1.5, "effective_density_of_valence_states_at_300_K_per_cm3": 4.7e+19, "valence_top_at": "Γ", "distance_to_the_next_valence_band_eV": 0.22}, "ground_state": {"method": "r²SCAN", "program": "dft", "energy_above_hull_meV_per_atom": 0, "magnetic_order": "none"}, "run_times": {"this_property": ["r²SCAN single point with band energies, 6 runs (52 atoms, 12 k-points): from 29 s (bands at 15 k-points) to 6.1 min (bands at 320 k-points) on 16 vCPUs (AMD EPYC), summing to 18 min.", "r²SCAN single point with band energies (52 atoms, 12 k-points, bands at 1 k-point): 31 s on 4 vCPUs (AMD EPYC).", "BoltzTraP2, band interpolation and Boltzmann transport (52 atoms, 12 bands, 276 irreducible k-points): 7 s on 4 vCPUs (AMD EPYC).", "Together these used 4.9 vCPU-hours."]}}